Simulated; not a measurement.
{"property": "XPS core-level shifts at a defect", "host": "zinc-blende GaP", "formula": "GaP", "space_group": "F-43m", "defect": "Zr on a site of Ga", "symbol": "Zr_Ga(+1)", "charge": 1, "series": ["Core-level shifts of the host's atoms around a guest on a site of Ga in zinc-blende GaP"], "method": "Every value is calculated by DFT, and not measured, in the plane-wave PAW program VASP 6.6.1. The cell has 216 sites, on a lattice from r²SCAN in our DFT code, with one mean-value k-point, a cutoff of 410 eV, a finer grid for the density than usual and the PAW files Ga_GW, P_GW and Zr_sv. The Ga that gets a hole has Ga_d_GW instead, whose d shell is in the valence, both with the hole and without, but not in the relaxation or the table of atoms. The start is the lowest state of this charge in an earlier search of many sites, shapes and spins, in r²SCAN and HSE06. Its relaxation is in the meta-GGA r²SCAN, as a closed shell. That state's bonds, charges and core levels are used to choose at most three atoms, within 5.5 Å of the defect. On that structure, r²SCAN, the screened hybrid HSE06 and the GGA PBEsol give each one's binding energy as the difference of two total energies (ΔSCF), without and with a whole core hole. Its electron leaves the cell, the valence electrons relax, and the atoms and the other core electrons are held. The hole has no spin, and there is no spin–orbit coupling. Such an energy holds a constant of the PAW file, so only its shift is given, from a reference in the same supercell. Our own code aligns each cell with the perfect one by its far atoms' core levels, and takes out the potential of a charged defect's images, as Kumagai and Oba's point charges (Phys. Rev. B 89, 195205) in the crystal's calculated static permittivity. Bader charges are from critic2, with the smooth valence density summed in the whole density's basins, so they can differ from all-electron ones. The warm-ups start from neutral atoms' density, which in a charged cell draws a harmless warning from VASP's mixer (BRMIX).", "definitions": "A positive shift is to a higher binding energy. It's that between two peaks of one sample, with one Fermi level, in the limit of few defects. A defect that moves the Fermi level also moves all the peaks together, which isn't counted. A charged defect's own potential is counted, with no screening by free carriers or by a nearby defect of the other sign. The initial-state part is from the Kohn–Sham core level in the ground state, and the screening part is the rest, which is negative where the electrons screen the hole better than at the reference. The final state is the one that an SCF with a closed shell reached, and there are no satellites, widths or intensities. Few atoms lie beside a dilute defect, so a shift doesn't show that its peak could be seen. A small v is a vacancy.", "lab_check": "This method missed its lab check, whose mark was a mean miss of 25%. On 36 shifts of a host's atom with one or two known bonds changed, r²SCAN's mean miss was 0.63 eV, or 56% of the measured shifts' mean size (59% in HSE06 and 52% in PBEsol). Of the 34 that were measured at 0.3 eV or more, it gave 33 the right sign and 1 almost no shift, but it gave the smaller shift of Si–H in silicon the wrong sign. All are lines of O, C, Si, Ge or As, so no metal's line was checked, and none was measured at a lone defect in a bulk crystal. They are of the same bond at a surface, at an interface or in a film, where its strain, screening and charge differ. Our shift was too large in 13 of the 14 where our defect was charged (mostly O–H), and too small in 15 of the 22 where it was neutral. On 6 shifts between two forms of a guest, mostly in heavily doped or implanted samples, r²SCAN's mean miss was 2.55 eV (89%), with every sign right. Most of that miss is from two shifts in SiO₂ between forms of opposite charge, which it made about 2.5 times too large.", "known_error": "In our tests in r²SCAN, a cell about twice as large moved 35 shifts at 16 charged defects by a mean 0.02 eV (1.5% of their mean size) and at most 0.08, and 12 shifts at 6 neutral ones by a mean 0.04 eV (6%) and at most 0.15, at a deep defect in silicon. A cutoff of 600 eV with harder PAW files for the light elements moved 20 shifts by a mean 0.01 eV (0.7%). Like atoms' core levels in the perfect cells differ by up to 0.04 eV, and mostly by under 0.01, so a shift of under 0.1 eV means little. Searching 47 defects again, with three times the random moves, found a state that was over 0.1 eV lower at 5 of their 154 stable charges (3%), all in oxides.", "notes": ["Zr's own line isn't given, as this defect is the reference for Zr's other forms in this crystal.", "With one k-point, atoms that should be alike beside a deep defect in silicon can differ in their places and shifts, and the most shifted of them is the one given. This host has shown the same error.", "In our tests on a few gas molecules, the frozen core of this PAW file for P made P 2p shifts about 8% larger than all-electron ΔSCF's in PySCF."], "lines": [{"line": "P 2p", "atom": "P5", "which": "the P whose bonds the defect changes most, or one of several such, which is on or near a site of its own, 2.5 Å from the nearest part of the defect", "neighbours_in_r²SCAN": "3 Ga at 2.38 Å and 1 Zr at 2.51 Å", "Bader_charge_in_r²SCAN_e": -1.02, "against": "the line of P in the perfect crystal", "shift_eV": {"r²SCAN": 0.11, "HSE06": 0.14, "PBEsol": 0.1}, "agreement_between_methods": "The three methods don't settle the sign, as at least one is within 0.1 eV of zero. They span 0.04 eV, or 34% of their mean size.", "parts_in_r²SCAN_eV": {"initial_state": 0.07, "screening": 0.04}, "alignment_and_images_included_in_r²SCAN_eV": 0.24, "reference_sites_in_r²SCAN": [{"neighbours": "4 Ga at 2.36 Å", "Bader_charge_e": -0.8}]}, {"line": "Ga 2p", "atom": "Ga6", "which": "of the Ga at and around the defect, the one with the largest initial-state shift, which is on or near a site of its own, 3.9 Å from the nearest part of the defect", "neighbours_in_r²SCAN": "4 P at 2.35 to 2.38 Å", "Bader_charge_in_r²SCAN_e": 0.8, "against": "the line of Ga in the perfect crystal", "shift_eV": {"r²SCAN": 0.33, "HSE06": 0.34, "PBEsol": 0.31}, "agreement_between_methods": "The three methods agree on the sign. They span 0.03 eV, or 9% of their mean size.", "parts_in_r²SCAN_eV": {"initial_state": 0.35, "screening": -0.02}, "alignment_and_images_included_in_r²SCAN_eV": 0.23, "reference_sites_in_r²SCAN": [{"neighbours": "4 P at 2.36 Å", "Bader_charge_e": 0.8}]}, {"line": "P 2p", "atom": "P18", "which": "of the P at and around the defect, the one with the largest initial-state shift, which is on or near a site of its own, 4.5 Å from the nearest part of the defect", "neighbours_in_r²SCAN": "4 Ga at 2.36 to 2.37 Å", "Bader_charge_in_r²SCAN_e": -0.8, "against": "the line of P in the perfect crystal", "shift_eV": {"r²SCAN": 0.28, "HSE06": 0.29, "PBEsol": 0.26}, "agreement_between_methods": "The three methods agree on the sign. They span 0.03 eV, or 11% of their mean size.", "parts_in_r²SCAN_eV": {"initial_state": 0.29, "screening": -0.01}, "alignment_and_images_included_in_r²SCAN_eV": 0.23, "reference_sites_in_r²SCAN": [{"neighbours": "4 Ga at 2.36 Å", "Bader_charge_e": -0.8}]}], "structure_in_r²SCAN": {"shape": "One Zr lies on a 4-fold site of Ga, with 4 P at 2.50 to 2.51 Å.", "largest_force_eV_per_Å": 0.02, "triplet_above_the_closed_shell_at_this_structure_and_k_point_eV": 1.42, "nearest_and_most_shifted_atoms": {"columns": "atom, x, y and z (Å from the defect's middle), Bader charge (e), and initial-state shift (eV; Ga 2p and P 2p) from its own site in the perfect crystal, or for one of the defect's own atoms from its reference. The initial-state shifts of Ga are rough here, with the d shell frozen, which has moved them by up to 0.6 eV, or more than their size", "rows": ["Zr1 0.000 0.000 0.000 +1.83 –", "P2 -1.459 -1.440 1.439 -1.01 +0.08", "P3 1.440 1.459 1.439 -1.01 +0.08", "P4 1.439 -1.440 -1.459 -1.01 +0.08", "P5 -1.447 1.447 -1.447 -1.02 +0.07", "Ga6 2.764 -0.014 2.764 +0.80 +0.36", "Ga7 0.013 -2.765 2.764 +0.80 +0.36", "Ga8 2.764 -2.765 0.013 +0.80 +0.36", "Ga9 -0.032 2.781 2.764 +0.80 +0.35", "Ga10 2.764 2.781 -0.032 +0.80 +0.35", "Ga11 -2.781 0.031 2.764 +0.80 +0.35", "Ga12 2.764 0.031 -2.781 +0.80 +0.35", "Ga13 -2.781 -2.765 -0.032 +0.80 +0.35", "Ga14 -0.032 -2.765 -2.781 +0.80 +0.35", "Ga15 -2.778 2.778 0.013 +0.80 +0.35", "Ga16 0.013 2.778 -2.778 +0.80 +0.35", "Ga17 -2.778 -0.014 -2.778 +0.80 +0.35", "P18 1.357 -1.358 4.093 -0.80 +0.29"]}, "primitive_cell_Å": ["2.7260 -2.7260 0.0000", "-2.7260 0.0000 -2.7260", "2.7260 2.7260 0.0000"], "supercell_matrix": [[-3, -6, -3], [-3, 0, 3], [-3, 0, -3]], "nearest_image_Å": 16.4}, "run_times": ["r²SCAN relaxation in VASP, with core levels and a triplet's single point (216 atoms): 857 s on 16 vCPUs (AMD EPYC).", "r²SCAN relaxation of the perfect cell in VASP, with core levels (216 atoms): 505 s on 16 vCPUs (AMD EPYC).", "r²SCAN single point in VASP, and its Bader charges in critic2, 2 runs (216 atoms): 737 to 823 s each on 16 vCPUs (AMD EPYC).", "r²SCAN single points without a core hole and with each, in VASP, from a semilocal warm-up, 4 runs (216 atoms): 912 to 1,185 s each on 16 vCPUs (AMD EPYC, Intel Xeon).", "HSE06 single point without a core hole, in VASP, from a semilocal warm-up, 4 runs (216 atoms): 1,634 to 2,343 s each on 16 vCPUs (AMD EPYC, Intel Xeon).", "HSE06 single point with a core hole, in VASP, from a semilocal warm-up, 5 runs (216 atoms): 1,193 to 2,800 s each on 16 vCPUs (AMD EPYC, Intel Xeon).", "PBEsol single points without a core hole and with each, in VASP, from a semilocal warm-up, 4 runs (216 atoms): 366 to 974 s each on 16 vCPUs (AMD EPYC, Intel Xeon).", "PBEsol single point without a core hole, in VASP, from a semilocal warm-up (216 atoms): 176 s on 16 vCPUs (Intel Xeon)."]}